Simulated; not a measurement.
{"material": "amorphous SiO₂/largely crystalline HfO₂ with an oxide layer of 50% Lu and 50% Nd", "family": "dipole layers between amorphous silica and largely crystalline hafnia", "design": {"dopant": "Lu", "codopant": "Nd", "share": 50}, "added_cations_1e14_per_cm2": {"Lu": 3.63, "Nd": 3.63}, "method": "Learned potentials made this structure. NEP89 quenched the two films, and PET-MAD relaxed them, and then, with every mass set to 25 u, melted the middle of the stack at 5000 K, held it at 3200 K for 4.5 ps, cooled it to 1400 K in 9 ps and then to 100 K, and relaxed it. r²SCAN in our DFT code at 500 eV (PAW, Γ point, dipole correction) then relaxed it for up to 12 steps, towards 0.12 eV/Å. Atoms tagged 0 stayed where the potentials put them, and those tagged 2 moved as one body. The undoped stacks' and crystalline oxides' values were calculated beforehand in our DFT code, with the same PAW files. A threshold shift is the vacuum step of a blank, which is the same stack with a layer of HfO₂, less this stack's. The learned potential is poor for open 4f shells, so it melted La in place of Nd, and only the DFT relaxation tells the two apart. There Nd is trivalent, with its 4f electrons held in the core, so their levels are left out of the gap.", "check_against_measurements": "This method missed its check: for six elements, differences between mean shifts were 0.32 V off, where 0.25 was allowed and predicting no change gives 0.44. That supports a large change's direction, and not its size. The other quantities are unchecked. No measured shift was compared for Lu. No measured shift was compared for Nd.", "limits": "There is no silicon channel, gate metal or fixed charge, and the layer was put at the interface by hand. The potentials have no explicit long-range electrostatics. PET-MAD's energies favour large dipoles more than r²SCAN's do, so it probably exaggerates differences between layers. The slab's free faces can set its gap. The melt's height is fixed by an assumed volume for each oxide, which the added thickness mostly repeats.", "note": "This is one small glass. Its step scatters from glass to glass by 0.6 to 1.2 V, depending on the layer, so only the mean of many is a prediction. A state's shares are as our DFT code divides it among the atoms, and another division would give other shares.", "caution": "Some of these results are doubtful; see the notes after them.", "zero_of_the_shifts": "The blank only adds HfO₂ to HfO₂, which should shift nothing, yet its vacuum step lies 0.26 ± 0.05 V from that of the stack with no layer, for an unknown cause. So the zero of these shifts is unsure by about that much, and those from the blank were mostly more negative than the measured ones.", "threshold_shift_of_all_cells_V": {"mean": -0.295, "standard_error": 0.064, "cells": 128, "mean_from_the_stack_with_no_layer": -0.03}, "r2SCAN": {"vacuum_step_hafnia_less_silica_eV": -0.625, "slab_gap_eV": 4.403, "highest_filled_state_shares": {"O": 0.84, "Si": 0.01, "Hf": 0.01, "Nd": 0.01, "Lu": 0.13}, "lowest_empty_state_shares": {"O": 0.41, "Si": 0.0, "Hf": 0.58, "Nd": 0.01, "Lu": 0.0}, "threshold_shift_V": -1.052, "largest_force_left_eV_per_angstrom": 0.061, "dopants": {"Lu": {"effective_coordination_number": 5.3, "oxygen_bond_angstrom": 2.22, "share_of_its_oxygens_on_Si": 0.5, "share_of_its_oxygens_on_Hf": 0.33}, "Nd": {"effective_coordination_number": 5.32, "oxygen_bond_angstrom": 2.393, "share_of_its_oxygens_on_Si": 0.61, "share_of_its_oxygens_on_Hf": 0.3}}, "Si_O_Si_bridges": 40, "oxygens_on_one_Si": 16, "O_O_bonds": 0}, "structure_from_the_learned_potentials": {"cell_angstrom": [10.5, 10.5, 29.0], "elements": "O O O O Si O O Si Si Si O O Si O O O O Si Si O O O O O Si Si O Si O O O O O Si Si Si O Si Si Si Si O O O O O O Si O O O O O O O O O O Si Si Si O O Si O O Si O O O Si O O O Hf O O Hf O O O Hf O O Hf O Hf Hf O O O O Hf Hf Hf O O O Hf Hf O O O O O O O Hf Hf Hf Hf O O Hf Hf O O O O Hf O O Hf Hf O Hf O Hf O O O Hf O O O O O O Hf O O O O O Nd O O O O O Nd O Nd Lu Lu Lu Lu Nd O O O O O O", "tags": "01001011111001110110111010011010100000000111001001101010000100000110111021211212122221222112111221122222221111111222111112112112121212122222121111111111111111111111", "positions_angstrom": [[6.782, 2.084, 7.393], [0.765, 8.201, 12.542], [2.41, 1.189, 8.19], [6.141, 0.869, 5.153], [10.251, 7.321, 11.682], [6.708, 7.78, 6.422], [8.674, 7.554, 12.106], [0.042, 1.637, 11.113], [9.512, 4.508, 11.383], [8.226, 4.149, 16.347], [0.012, 5.69, 12.037], [4.824, 8.987, 5.274], [7.979, 6.825, 6.84], [5.673, 10.308, 12.359], [5.014, 5.999, 9.701], [10.374, 7.368, 10.044], [10.348, 5.186, 8.075], [2.5, 0.382, 9.612], [9.582, 6.392, 9.002], [9.706, 1.882, 7.795], [1.476, 1.105, 10.619], [6.786, 6.638, 13.57], [8.81, 5.366, 10.072], [5.014, 4.557, 7.59], [5.216, 0.786, 11.132], [10.426, 5.354, 6.46], [1.465, 5.712, 6.008], [4.108, 3.547, 11.65], [2.126, 9.355, 9.223], [2.702, 5.34, 8.285], [10.422, 3.253, 10.932], [10.083, 3.88, 5.903], [10.3, 1.14, 12.62], [9.359, 0.531, 8.63], [7.016, 2.098, 5.78], [4.957, 0.007, 5.881], [5.346, 5.989, 5.331], [6.513, 0.741, 8.25], [1.21, 9.049, 7.913], [5.143, 7.518, 5.941], [9.977, 2.309, 6.249], [8.264, 4.098, 12.27], [5.104, 9.425, 15.029], [9.243, 2.831, 16.24], [9.336, 6.486, 5.964], [7.905, 10.429, 8.268], [2.461, 1.196, 14.155], [2.366, 6.455, 7.158], [0.948, 1.643, 5.914], [6.194, 0.954, 9.832], [3.853, 0.261, 10.456], [7.331, 5.355, 7.029], [3.976, 1.839, 18.138], [8.602, 1.874, 5.44], [3.838, 3.725, 10.032], [1.222, 7.476, 7.704], [6.362, 3.542, 5.38], [3.753, 7.246, 6.804], [2.174, 0.802, 6.594], [8.035, 7.667, 13.684], [5.979, 4.816, 6.31], [10.334, 9.829, 8.189], [5.356, 10.391, 7.479], [4.13, 4.898, 8.906], [1.809, 9.721, 6.566], [0.574, 4.744, 18.444], [2.668, 2.791, 14.073], [3.577, 0.885, 5.774], [9.416, 0.911, 10.188], [4.981, 4.729, 12.336], [6.124, 10.083, 13.952], [8.545, 7.534, 8.159], [7.59, 5.683, 22.02], [9.469, 1.8, 20.135], [2.338, 6.802, 22.317], [2.196, 7.068, 20.09], [5.828, 1.882, 20.225], [9.34, 1.55, 22.318], [1.604, 8.489, 15.336], [7.588, 8.209, 21.828], [3.945, 7.184, 18.159], [4.088, 4.218, 23.417], [4.08, 2.962, 21.834], [5.839, 8.175, 23.78], [2.338, 1.553, 22.318], [7.483, 9.192, 13.789], [5.84, 6.801, 22.312], [4.088, 9.468, 23.415], [2.341, 5.368, 23.847], [0.83, 2.195, 17.954], [7.201, 4.01, 15.158], [0.585, 8.208, 21.831], [7.581, 8.516, 19.625], [0.621, 3.799, 16.541], [4.126, 8.558, 19.634], [5.842, 5.367, 23.841], [0.586, 2.959, 21.836], [9.509, 5.22, 16.434], [2.374, 0.595, 18.472], [5.84, 1.551, 22.317], [9.339, 2.923, 23.789], [2.336, 8.175, 23.786], [5.838, 0.115, 23.843], [2.34, 0.117, 23.845], [4.088, 0.436, 22.025], [7.588, 2.959, 21.833], [5.753, 7.133, 20.092], [9.283, 5.869, 18.582], [7.499, 3.086, 19.712], [0.623, 3.231, 19.819], [2.44, 5.714, 18.5], [3.744, 9.724, 17.737], [6.626, 0.944, 14.692], [0.588, 9.464, 23.416], [7.589, 9.463, 23.414], [9.34, 0.114, 23.845], [7.603, 7.014, 18.283], [2.359, 9.627, 19.909], [9.198, 4.31, 19.905], [9.335, 0.584, 18.474], [9.378, 7.102, 20.212], [7.589, 0.434, 22.027], [4.204, 3.155, 19.685], [5.763, 5.898, 18.302], [9.338, 8.172, 23.783], [0.575, 8.505, 19.714], [1.899, 5.427, 16.503], [7.59, 4.217, 23.413], [5.884, 9.581, 19.343], [9.338, 5.366, 23.843], [2.255, 1.761, 20.164], [0.589, 4.216, 23.42], [5.946, 4.37, 19.778], [5.838, 2.926, 23.785], [5.532, 6.336, 16.363], [0.589, 0.432, 22.026], [0.591, 5.681, 22.027], [2.338, 2.926, 23.79], [9.341, 6.8, 22.314], [4.08, 8.211, 21.831], [9.317, 9.661, 19.956], [4.088, 5.685, 22.026], [7.656, 1.741, 18.199], [0.584, 10.026, 18.04], [5.82, 0.468, 17.299], [2.725, 3.327, 12.483], [0.203, 7.368, 18.053], [5.047, 2.228, 11.814], [3.618, 6.595, 14.374], [3.915, 3.461, 14.825], [8.62, 1.869, 14.141], [7.562, 4.469, 17.825], [1.474, 6.327, 14.255], [10.106, 8.731, 16.281], [5.277, 5.112, 14.586], [3.947, 7.932, 15.969], [1.068, 10.175, 13.833], [6.617, 5.927, 11.297], [2.418, 4.272, 19.99], [9.245, 7.492, 14.734], [8.176, 9.633, 17.695], [10.006, 0.064, 15.162], [4.104, 4.628, 18.185], [1.236, 3.484, 14.671]]}, "structure_after_r2SCAN": {"cell_angstrom": [10.5, 10.5, 29.0], "elements": "O O O O Si O O Si Si Si O O Si O O O O Si Si O O O O O Si Si O Si O O O O O Si Si Si O Si Si Si Si O O O O O O Si O O O O O O O O O O Si Si Si O O Si O O Si O O O Si O O O Hf O O Hf O O O Hf O O Hf O Hf Hf O O O O Hf Hf Hf O O O Hf Hf O O O O O O O Hf Hf Hf Hf O O Hf Hf O O O O Hf O O Hf Hf O Hf O Hf O O O Hf O O O O O O Hf O O O O O Nd O O O O O Nd O Nd Lu Lu Lu Lu Nd O O O O O O", "tags": "01001011111001110110111010011010100000000111001001101010000100000110111021211212122221222112111221122222221111111222111112112112121212122222121111111111111111111111", "positions_angstrom": [[6.782, 2.084, 7.393], [0.554, 8.42, 12.388], [2.41, 1.189, 8.19], [6.141, 0.869, 5.153], [10.096, 7.466, 11.563], [6.708, 7.78, 6.422], [8.488, 7.68, 11.88], [0.02, 1.78, 11.03], [9.52, 4.578, 11.314], [7.858, 4.373, 16.053], [-0.115, 5.842, 12.002], [4.824, 8.987, 5.274], [7.979, 6.825, 6.84], [5.629, 10.341, 12.266], [5.009, 6.007, 9.671], [10.367, 7.405, 9.959], [10.348, 5.186, 8.075], [2.461, 0.393, 9.609], [9.572, 6.404, 8.963], [9.706, 1.882, 7.795], [1.436, 1.126, 10.613], [6.638, 6.736, 13.347], [8.768, 5.406, 10.03], [5.014, 4.557, 7.59], [5.174, 0.839, 11.078], [10.426, 5.354, 6.46], [1.465, 5.712, 6.008], [4.032, 3.558, 11.585], [2.111, 9.359, 9.228], [2.702, 5.34, 8.285], [10.472, 3.394, 10.769], [10.083, 3.88, 5.903], [10.19, 1.414, 12.544], [9.359, 0.531, 8.63], [7.016, 2.098, 5.78], [4.957, 0.007, 5.881], [5.346, 5.989, 5.331], [6.513, 0.741, 8.25], [1.21, 9.049, 7.913], [5.143, 7.518, 5.941], [9.977, 2.309, 6.249], [8.298, 4.065, 12.19], [4.916, 9.693, 14.912], [8.903, 3.065, 15.995], [9.336, 6.486, 5.964], [7.905, 10.429, 8.268], [2.223, 1.43, 14.193], [2.366, 6.455, 7.158], [0.948, 1.643, 5.914], [6.175, 1.017, 9.808], [3.825, 0.289, 10.418], [7.331, 5.355, 7.029], [3.632, 2.14, 17.778], [8.602, 1.874, 5.44], [3.824, 3.69, 9.963], [1.222, 7.476, 7.704], [6.362, 3.542, 5.38], [3.753, 7.246, 6.804], [2.174, 0.802, 6.594], [7.879, 7.761, 13.476], [5.979, 4.816, 6.31], [10.334, 9.829, 8.189], [5.356, 10.391, 7.479], [4.13, 4.898, 8.906], [1.809, 9.721, 6.566], [0.187, 5.052, 18.104], [2.408, 3.016, 13.954], [3.577, 0.885, 5.774], [9.394, 0.986, 10.161], [4.883, 4.767, 12.228], [6.029, 10.214, 13.863], [8.545, 7.534, 8.159], [7.192, 6.051, 21.643], [9.082, 2.133, 19.722], [1.94, 7.17, 21.94], [1.807, 7.432, 19.738], [5.43, 2.217, 19.862], [8.942, 1.918, 21.941], [1.325, 8.739, 15.147], [7.19, 8.577, 21.451], [3.568, 7.496, 17.842], [3.69, 4.586, 23.04], [3.682, 3.329, 21.457], [5.44, 8.542, 23.403], [1.94, 1.921, 21.941], [7.337, 9.252, 13.788], [5.442, 7.168, 21.935], [3.689, 9.835, 23.038], [1.943, 5.736, 23.47], [0.527, 2.521, 17.573], [6.862, 4.19, 14.848], [0.187, 8.576, 21.454], [7.218, 8.835, 19.239], [0.268, 4.103, 16.224], [3.747, 8.914, 19.269], [5.443, 5.734, 23.463], [0.188, 3.327, 21.459], [9.119, 5.459, 16.116], [2.007, 0.923, 18.098], [5.441, 1.919, 21.94], [8.941, 3.291, 23.411], [1.938, 8.543, 23.409], [5.44, 0.483, 23.466], [1.941, 0.485, 23.467], [3.69, 0.804, 21.648], [7.19, 3.326, 21.456], [5.37, 7.49, 19.743], [8.9, 6.165, 18.252], [7.096, 3.386, 19.334], [0.238, 3.541, 19.451], [2.042, 6.05, 18.188], [3.358, 10.03, 17.375], [6.512, 1.103, 14.536], [0.19, 9.832, 23.038], [7.191, 9.831, 23.036], [8.941, 0.481, 23.468], [7.227, 7.291, 17.944], [1.992, 9.985, 19.558], [8.801, 4.635, 19.563], [8.928, 0.897, 18.067], [8.99, 7.451, 19.841], [7.191, 0.802, 21.649], [3.808, 3.482, 19.314], [5.373, 6.22, 18.012], [8.94, 8.54, 23.406], [0.195, 8.864, 19.358], [1.521, 5.744, 16.191], [7.192, 4.585, 23.036], [5.522, 9.9, 18.913], [8.939, 5.734, 23.465], [1.878, 2.106, 19.788], [0.191, 4.583, 23.042], [5.556, 4.694, 19.445], [5.439, 3.294, 23.408], [5.21, 6.664, 16.083], [0.191, 0.8, 21.648], [0.192, 6.049, 21.649], [1.939, 3.293, 23.413], [8.942, 7.168, 21.936], [3.682, 8.579, 21.454], [8.912, 10.014, 19.587], [3.689, 6.053, 21.648], [7.214, 1.992, 17.839], [0.209, 10.341, 17.715], [5.406, 0.757, 16.928], [2.608, 3.345, 12.327], [-0.148, 7.659, 17.73], [4.992, 2.26, 11.789], [3.363, 6.901, 14.071], [3.601, 3.747, 14.722], [8.423, 2.138, 13.928], [7.162, 4.718, 17.499], [1.203, 6.617, 14.065], [9.714, 8.975, 16.018], [4.95, 5.38, 14.392], [3.602, 8.237, 15.708], [0.867, 10.402, 13.713], [6.602, 5.841, 11.224], [2.02, 4.615, 19.649], [9.147, 7.565, 14.444], [7.856, 9.869, 17.305], [9.734, 0.322, 14.954], [3.708, 4.956, 17.846], [0.946, 3.765, 14.37]]}, "notes_on_the_results": {"known_limit": "Where our DFT code holds a lanthanide's 4f shell in the core, it uses pslibrary's PAW files with an added f projector. That projector was set by agreement with VASP, so a repeat in VASP isn't wholly independent. "}, "run_times": ["melt and quench of 2 cells with the learned potential PET-MAD, 64 runs (164 atoms): 2,451 to 6,297 s each on 4 vCPUs (AMD EPYC, Intel Xeon).", "r²SCAN relaxation in our DFT code, 128 runs (164 atoms): 128 to 1,250 s each on 16 vCPUs (AMD EPYC, Intel Xeon).", "HSE06 single point in our DFT code, 4 runs (164 atoms): 422 to 1,020 s each on 16 vCPUs (AMD EPYC, Intel Xeon)."]}